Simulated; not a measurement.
{"formula": "CdAlSbTe", "space_group": "R3m", "property": "point defect", "of": {"defect": "Sb on Te's site"}, "method": {"name": "r²SCAN+rVV10 supercell at one k-point, searched from several starting structures in PBEsol, corrected for its size, and set against HSE06's band edges", "program": "VASP 6.6.1, with our DFT code for the band edges and the permittivity, and pydefect 0.10.1 for the correction", "known_error": "This sort of defect wasn't checked systematically, but donors' levels deeper than 0.1 eV were 0.4 eV from measured ones on average, and anion vacancies' 0.6 eV; formation energies were 0.5 eV off for Schottky and Frenkel pairs, nearly all in halides, and a like calculation of neutral oxygen vacancies was 0.8 eV off."}, "notes": ["Charges from +1 to −1 were calculated, in a supercell of 48 atoms whose images lie 11.8 Å apart. There, at one mean-value k-point, away from Γ, VASP relaxed eight defect structures with PBEsol, and then, with r²SCAN+rVV10, the best at each charge that the defect held. A relaxation stops, often at its first step in the second functional, once it is predicted to gain under 4 meV more in the first or 8 meV in the second, and that gain is counted. One that runs out of steps may have up to 50 meV left. The size correction (after Kumagai and Oba) uses a static permittivity of 11.0 to 11.6 by axis.", "The remaining notes are on the crystal's structure and ground state.", "The gap in r²SCAN+rVV10 is typically 20 to 30% too narrow, by our tests.", "With spin–orbit coupling a gap in r²SCAN+rVV10 is usually too narrow, so it needn't be nearer the real one than the gap without."], "caution": "Some of these results are doubtful; see the notes after them.", "structure": {"cell": {"a": 4.44, "c": 22.177}, "sites": [["Cd", "3a", 0, 0, 0], ["Al", "3a", 0, 0, 0.4946], ["Sb", "3a", 0, 0, 0.1249], ["Te", "3a", 0, 0, 0.614]], "relaxed_in": "r²SCAN+rVV10", "starting_structure": "a calculated one from the Materials Project"}, "values": {"host_band_gap_eV": 1.78, "stable_charges": [0, -1], "transition_levels": [{"charges": "0/-1", "above_valence_band_eV": 0.18, "below_conduction_band_eV": 1.59, "kind": "probably a shallow acceptor"}], "formation_energy_with_fermi_level_at_valence_band_top_eV": {"0": 0.92, "-1": 1.1}, "formation_energy_with_fermi_level_in_mid_gap_eV": 0.22, "growth_for_these_energies": {"favours_the_defect": "most", "chemical_potentials_from_elements_at_0_K_eV": {"Sb": 0.0, "Te": -0.87}, "in_equilibrium_with": ["the phases into which the crystal would decompose, in its place", "solid CdTe from the Materials Project", "solid CdSb from the Materials Project"]}, "opposite_growth": {"chemical_potentials_from_elements_at_0_K_eV": {"Sb": -0.47, "Te": -0.95}, "in_equilibrium_with": ["the phases into which the crystal would decompose, in its place", "elemental Al", "solid AlSb from the Materials Project", "solid CdTe from the Materials Project", "solid CdAl₂Te₄ from the Materials Project"], "adds_to_formation_energy_eV": 0.4}, "unpaired_electrons": {"0": 1, "-1": 0}}, "ground_state": {"method": "r²SCAN+rVV10", "program": "our DFT code", "energy_above_hull_meV_per_atom": 15, "magnetic_order": "none"}, "notes_on_the_results": {"notes": ["Aligned by the mean electrostatic potential, HSE06's valence-band top lies 0.21 eV below r²SCAN+rVV10's, and its conduction-band bottom 0.08 eV above r²SCAN+rVV10's, whose gap is 1.49 eV with the supercell's settings. These values leave out spin–orbit coupling, which narrows the ground state's gap by 0.23 eV. Unless it is said below, a deep level stays put while those edges move, so its depth changes by that edge's shift.", "At a charge of 0 the hole has a wide orbital made of the band's own states, so that hole's energy is counted from the valence-band top, and moves with it from r²SCAN to HSE06.", "At a charge of −1, it has 1 Al at 2.59 Å and 3 Cd at 2.72 Å, where Te had 1 Al at 2.65 Å and 3 Cd at 2.82 Å. At a charge of 0, with one unpaired electron, it has 1 Al at 2.61 Å and 3 Cd at 2.72 to 2.77 Å, where Te had 1 Al at 2.65 Å and 3 Cd at 2.82 Å.", "These energies put the crystal 15 meV per atom above its competing phases of other formulas, which is within the functional's error, so it is taken as level with them, which narrows the chemical potentials' range or fixes them.", "The following capture's numbers are only for information, and aren't settled, since a carrier has a wide orbital, which so small a cell confines. At a charge of 0 the defect can capture an electron from the conduction-band bottom, which frees 1.59 eV. The atoms then move, by 1.5 amu^½ Å in mass-weighted distance, and give 0.07 eV to phonons, so the emission peaks at 1.52 eV. Of that relaxation, 0.03 eV is the correction for the cell's size, mostly for the ions' polarisation beyond it. The motion and its forces are only those within the cell. They relax too little within the cell for the phonons' energy to be told from noise, but by a classical estimate the band is 0.15 eV wide at half its height at 300 K. As it came, that energy is 24 meV, for a Huang–Rhys factor of 3.2, which is only for information. The two states' parabolas cross 7.7 eV up, which is the classical barrier to capture without light. Any error in HSE06's gap passes into these energies.", "With the Fermi level less than 0.67 eV below the conduction-band bottom its energy is below zero, so it would form until it had pushed the Fermi level back.", "The level (0/−1) is probably shallow, since nearly all of its depth is the correction for the cell's size. Only the nearest neighbours are listed, so longer bonds may be left out."]}, "run_times": {"this_property": ["Our DFT code, r²SCAN single point, 2 runs (4 atoms): 2 s (75 k-points) and 7 s (338 k-points) on 4 vCPUs.", "Our DFT code, r²SCAN single point with band energies, 3 runs (4 atoms): from 3 s (75 k-points, bands at 3 k-points) to 14 s (196 k-points, bands at 4 k-points) on 4 vCPUs (AMD EPYC), summing to 23 s.", "Our DFT code, HSE06 single point with band energies (4 atoms, 75 k-points, bands at 1 k-point): 25 s on 16 vCPUs (AMD EPYC).", "Our DFT code, r²SCAN DFPT Γ-point phonons, permittivity and Born charges with their ground state (4 atoms, 108 k-points, 432-point k-mesh for the density and further k-points of its own for the field's response): 3.5 min on 4 vCPUs (Intel Xeon).", "pydefect, finite-size charge corrections, 9 runs: 2 s each on 4 vCPUs (Intel Xeon), summing to 18 s.", "Its runs, timed or not, include those on the perfect crystal, and any on an element, but not those behind its hull of competing phases."]}}